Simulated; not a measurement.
{"material": "amorphous Sc₂O₃ on GaP", "family": "amorphous insulators on silicon, germanium and other cubic channels", "design": {"channel": "GaP", "host": "Sc", "guest": null, "share": 0.2, "nitrogen": 0}, "what": "one periodic stack of amorphous Sc₂O₃ and GaP(001), with two interfaces", "formula": "Ga48Sc50O87P40", "method": "A stack is periodic, with two abrupt interfaces on GaP(001), and has no native oxide, interlayer, hydrogen or fixed charge. Both of the channel's faces end in Ga. The insulator has just enough extra anions to take the electrons of the faces' cut bonds. The insulator was melted and quenched between the faces by the learned potential PET-MAD, with every mass set to 25 u, under restraints that keep the channel whole, its back bonds free of anions, the anions apart and the film unpolarised. Then r²SCAN relaxed it for up to about eight steps at one k-point, with the channel's inner planes held, and lined up the two sides by the potentials at their atoms. The insulator's edges are medians over 6 cells of the glass alone, which PET-MAD quenched and r²SCAN relaxed. They are from PBE0 with 1/ε∞ of exact exchange, in one snapshot of PET-MAD's zero-point and 300 K vibrations. The channel's edges are HSE06's at r²SCAN's lattice, with the valence edge raised as spin–orbit coupling raises r²SCAN's. The code is our DFT code, but for the channel's lattice and spin–orbit shift and the glass's ε∞, which are VASP's.", "check_against_measurements": {"summary": "This method failed its check, against internal photoemission from one group on 12 channels and photoemission from seven groups on silicon. Between channels, a change in the insulator's conduction edge over the channel's valence edge was 0.68 eV off (root mean square), where 0.5 was allowed and predicting no change gives 0.70. A change of insulator was 0.69 eV off for electrons, against 0.64, and 0.87 for holes, against 0.92. Without silica, both were about twice as far off as predicting no change. Against internal photoemission, the conduction edges of insulators other than silica lay 0.5 eV too low on silicon, on average, and 0.5 eV too high on germanium. Barriers for holes were 0.7 eV too high on average, and Al₂O₃'s and HfO₂'s on silicon 0.9 to 2.3 eV too high. Nine of the alloy channels weren't compared, SiGe among them. The channel's gap, which the barrier for electrons subtracts, is unchecked, as are the density, the permittivity and the bonds.", "properties": {}}, "caveats": ["The potential feels no long-range field, and it sets where the ions near the interface end up, and so the interface's dipole. Melting eight pairs again in r²SCAN moved their mean barriers by up to 0.7 eV, and the standard errors leave that out.", "A stack has a gap if r²SCAN gives it over 0.3 eV at its one k-point. The others are averaged in, and the mean is unsound if they are the majority.", "By our own rule, a cell is partly crystallised if its cations' strongest Bragg peak is over half a perfect crystal's. Glassy ones have 0.15 to 0.4 of it, and some lie between.", "The hybrid's gaps of these glasses can miss those of real films by about 2 eV either way. Silica's is 9.9 eV against a measured 8.9 (Afanas'ev and Stesmans, 2000)."], "this_stack": {"electron_barrier_ev": 1.134, "hole_barrier_ev": 2.406, "r2scan_gap_at_one_k_point_ev": 2.259}, "mean_of_all_stacks": {"electron_barrier_ev": 1.302, "hole_barrier_ev": 2.238, "percent_with_a_gap": 100.0}, "partly_crystallised": false, "strongest_bragg_peak_of_the_cations": 0.224, "mean_atom_of_the_channel_faces": {"bonds_to_insulator_anions": 2.0, "bonds_to_insulator_cations": 0.125, "bonds_along_the_face": 0.0, "share_with_under_four_bonds": 0.062}, "largest_force_left_ev_angstrom": 0.092, "quench_ps": 13.8, "structure_from_learned_potential": {"lattice_angstrom": [[10.9, 0.0, 0.0], [0.0, 10.9, 0.0], [0.0, 0.0, 30.824]], "sites_fractional": [["Ga", 0.0121, 0.0204, 0.4391], ["Ga", 0.2483, 0.2385, 0.455], ["Ga", 0.0057, 0.477, 0.4511], ["Ga", 0.2901, 0.8005, 0.4439], ["Ga", 0.507, 0.9977, 0.4367], ["Ga", 0.7501, 0.2765, 0.4487], ["Ga", 0.5072, 0.5229, 0.4391], ["Ga", 0.7535, 0.7281, 0.4329], ["P", 0.1406, 0.3746, 0.4049], ["P", 0.3729, 0.1302, 0.401], ["P", 0.1297, 0.8806, 0.3992], ["P", 0.3739, 0.6433, 0.3977], ["P", 0.6241, 0.3816, 0.3995], ["P", 0.8683, 0.137, 0.4019], ["P", 0.6349, 0.8726, 0.3948], ["P", 0.8972, 0.6131, 0.3984], ["Ga", 0.0042, 0.2542, 0.3572], ["Ga", 0.2528, 0.0068, 0.3539], ["Ga", 0.0056, 0.7516, 0.3537], ["Ga", 0.2517, 0.5054, 0.3561], ["Ga", 0.5003, 0.2515, 0.3557], ["Ga", 0.7546, 0.007, 0.3543], ["Ga", 0.5037, 0.7539, 0.3521], ["Ga", 0.7535, 0.4995, 0.3541], ["P", 0.125, 0.125, 0.3094], ["P", 0.375, 0.375, 0.3094], ["P", 0.125, 0.625, 0.3094], ["P", 0.375, 0.875, 0.3094], ["P", 0.625, 0.125, 0.3094], ["P", 0.875, 0.375, 0.3094], ["P", 0.625, 0.625, 0.3094], ["P", 0.875, 0.875, 0.3094], ["Ga", 0.0, 0.0, 0.2652], ["Ga", 0.25, 0.25, 0.2652], ["Ga", 0.0, 0.5, 0.2652], ["Ga", 0.25, 0.75, 0.2652], ["Ga", 0.5, 0.0, 0.2652], ["Ga", 0.75, 0.25, 0.2652], ["Ga", 0.5, 0.5, 0.2652], ["Ga", 0.75, 0.75, 0.2652], ["P", 0.125, 0.375, 0.221], ["P", 0.375, 0.125, 0.221], ["P", 0.125, 0.875, 0.221], ["P", 0.375, 0.625, 0.221], ["P", 0.625, 0.375, 0.221], ["P", 0.875, 0.125, 0.221], ["P", 0.625, 0.875, 0.221], ["P", 0.875, 0.625, 0.221], ["Ga", 0.0, 0.25, 0.1768], ["Ga", 0.25, 0.0, 0.1768], ["Ga", 0.0, 0.75, 0.1768], ["Ga", 0.25, 0.5, 0.1768], ["Ga", 0.5, 0.25, 0.1768], ["Ga", 0.75, 0.0, 0.1768], ["Ga", 0.5, 0.75, 0.1768], ["Ga", 0.75, 0.5, 0.1768], ["P", 0.125, 0.125, 0.1326], ["P", 0.375, 0.375, 0.1326], ["P", 0.125, 0.625, 0.1326], ["P", 0.375, 0.875, 0.1326], ["P", 0.625, 0.125, 0.1326], ["P", 0.875, 0.375, 0.1326], ["P", 0.625, 0.625, 0.1326], ["P", 0.875, 0.875, 0.1326], ["Ga", 0.9948, 0.0062, 0.0883], ["Ga", 0.2511, 0.2484, 0.0859], ["Ga", 0.0103, 0.4891, 0.0877], ["Ga", 0.2575, 0.7421, 0.0898], ["Ga", 0.5056, 0.9972, 0.0861], ["Ga", 0.7559, 0.2426, 0.0863], ["Ga", 0.5, 0.4998, 0.088], ["Ga", 0.7465, 0.7523, 0.0878], ["P", 0.1286, 0.3686, 0.0368], ["P", 0.3778, 0.1189, 0.0413], ["P", 0.1294, 0.8719, 0.0516], ["P", 0.3779, 0.6253, 0.0418], ["P", 0.6246, 0.3681, 0.0454], ["P", 0.8776, 0.1212, 0.0363], ["P", 0.631, 0.8769, 0.038], ["P", 0.8796, 0.6165, 0.048], ["Ga", 0.0305, 0.2151, 0.9896], ["Ga", 0.2409, 0.99, 0.0033], ["Ga", 0.98, 0.7723, 0.0142], ["Ga", 0.267, 0.4933, 0.9949], ["Ga", 0.488, 0.2637, 0.9992], ["Ga", 0.7809, 0.9683, 0.9886], ["Ga", 0.5198, 0.7318, 0.9963], ["Ga", 0.7414, 0.5065, 0.0064], ["O", 0.2569, 0.3686, 0.8859], ["O", 0.8194, 0.7761, 0.4863], ["O", 0.7974, 0.3201, 0.6959], ["O", 0.9692, 0.7817, 0.5559], ["Sc", 0.1528, 0.5245, 0.89], ["O", 0.2546, 0.7627, 0.5949], ["Sc", 0.8475, 0.9332, 0.5415], ["O", 0.7297, 0.0011, 0.9334], ["O", 0.8728, 0.5737, 0.7829], ["O", 0.2972, 0.6191, 0.8676], ["Sc", 0.6402, 0.3778, 0.8404], ["O", 0.4562, 0.6857, 0.5388], ["O", 0.5253, 0.1016, 0.7368], ["O", 0.7735, 0.8624, 0.6097], ["Sc", 0.1492, 0.9412, 0.7132], ["Sc", 0.6248, 0.1248, 0.5223], ["Sc", 0.0579, 0.5, 0.7829], ["O", 0.8234, 0.1187, 0.7494], ["Sc", 0.0501, 0.6557, 0.6876], ["O", 0.8434, 0.0831, 0.6644], ["O", 0.9088, 0.8634, 0.9745], ["O", 0.0681, 0.6378, 0.8385], ["Sc", 0.1691, 0.2448, 0.7712], ["O", 0.2188, 0.7462, 0.496], ["O", 0.7357, 0.044, 0.8444], ["Sc", 0.9052, 0.1638, 0.6075], ["O", 0.0998, 0.105, 0.7323], ["Sc", 0.3155, 0.739, 0.9208], ["O", 0.2077, 0.591, 0.9492], ["O", 0.7079, 0.594, 0.6362], ["O", 0.4876, 0.7306, 0.9364], ["O", 0.3031, 0.1587, 0.8007], ["Sc", 0.8661, 0.3779, 0.9068], ["O", 0.5096, 0.4134, 0.5909], ["O", 0.5077, 0.1789, 0.5686], ["O", 0.8995, 0.5509, 0.6978], ["O", 0.9883, 0.0291, 0.5743], ["Sc", 0.8578, 0.7538, 0.7581], ["O", 0.1376, 0.6306, 0.7496], ["O", 0.3676, 0.626, 0.7885], ["O", 0.2621, 0.2466, 0.5166], ["Sc", 0.8181, 0.9055, 0.878], ["Sc", 0.0955, 0.8777, 0.5986], ["O", 0.545, 0.3001, 0.6815], ["O", 0.7063, 0.2832, 0.508], ["Sc", 0.6578, 0.6039, 0.9165], ["O", 0.7037, 0.6375, 0.5524], ["O", 0.4643, 0.6666, 0.6381], ["O", 0.9824, 0.9608, 0.885], ["O", 0.7771, 0.7259, 0.8968], ["Sc", 0.6189, 0.6777, 0.687], ["Sc", 0.8376, 0.3752, 0.5391], ["Sc", 0.606, 0.2733, 0.6169], ["O", 0.4589, 0.9833, 0.8116], ["O", 0.7452, 0.3274, 0.7887], ["O", 0.6127, 0.5329, 0.726], ["O", 0.6462, 0.9257, 0.5316], ["Sc", 0.0149, 0.7512, 0.4975], ["Sc", 0.4798, 0.1706, 0.7985], ["O", 0.2077, 0.4138, 0.8026], ["O", 0.4017, 0.4703, 0.4814], ["O", 0.258, 0.8769, 0.7727], ["O", 0.4109, 0.8938, 0.4736], ["Sc", 0.8387, 0.1715, 0.812], ["Sc", 0.2864, 0.9969, 0.8311], ["Sc", 0.1124, 0.1097, 0.5299], ["Sc", 0.1852, 0.3533, 0.6752], ["Sc", 0.5652, 0.5844, 0.5913], ["O", 0.2158, 0.9779, 0.5544], ["O", 0.3801, 0.3794, 0.9727], ["O", 0.0004, 0.2847, 0.5532], ["Sc", 0.3507, 0.8581, 0.5466], ["O", 0.9931, 0.8252, 0.7218], ["O", 0.5211, 0.2238, 0.8597], ["O", 0.6112, 0.1111, 0.4597], ["O", 0.1191, 0.1299, 0.4646], ["O", 0.5893, 0.0971, 0.6492], ["Sc", 0.1079, 0.2513, 0.8753], ["O", 0.9987, 0.2658, 0.9334], ["O", 0.2677, 0.4884, 0.5702], ["O", 0.2151, 0.1016, 0.8815], ["O", 0.7851, 0.4728, 0.951], ["O", 0.7595, 0.0923, 0.5691], ["O", 0.1305, 0.0861, 0.973], ["Sc", 0.3683, 0.4794, 0.8278], ["Sc", 0.8832, 0.4278, 0.6487], ["Sc", 0.3773, 0.8378, 0.6503], ["O", 0.26, 0.8807, 0.9577], ["O", 0.6385, 0.6206, 0.9832], ["O", 0.0679, 0.5465, 0.5039], ["Sc", 0.6873, 0.1572, 0.7051], ["O", 0.071, 0.9616, 0.6548], ["Sc", 0.9528, 0.1946, 0.7085], ["O", 0.2387, 0.8506, 0.8695], ["O", 0.7471, 0.8, 0.7074], ["O", 0.46, 0.9073, 0.598], ["O", 0.2277, 0.7405, 0.677], ["Sc", 0.4063, 0.1603, 0.6786], ["O", 0.9739, 0.7469, 0.638], ["O", 0.3007, 0.2604, 0.6299], ["O", 0.1189, 0.5097, 0.6408], ["O", 0.3281, 0.507, 0.6913], ["O", 0.877, 0.3887, 0.4722], ["O", 0.6214, 0.64, 0.4582], ["O", 0.0596, 0.3566, 0.7321], ["Sc", 0.3654, 0.3023, 0.5696], ["Sc", 0.3162, 0.6605, 0.7289], ["Sc", 0.63, 0.9767, 0.6014], ["O", 0.9174, 0.5097, 0.5839], ["Sc", 0.2837, 0.5965, 0.6289], ["O", 0.9856, 0.9508, 0.4934], ["Sc", 0.1325, 0.9733, 0.9158], ["O", 0.4669, 0.784, 0.7116], ["O", 0.0046, 0.432, 0.8707], ["O", 0.3335, 0.9866, 0.691], ["Sc", 0.624, 0.7468, 0.5117], ["Sc", 0.3097, 0.5839, 0.5156], ["O", 0.3112, 0.274, 0.7184], ["O", 0.5432, 0.2136, 0.9457], ["Sc", 0.8376, 0.6814, 0.5976], ["O", 0.7806, 0.3183, 0.6033], ["Sc", 0.426, 0.3247, 0.9096], ["Sc", 0.4344, 0.9339, 0.7488], ["Sc", 0.6523, 0.1302, 0.8965], ["Sc", 0.2215, 0.7243, 0.8192], ["Sc", 0.7762, 0.4549, 0.7418], ["Sc", 0.8749, 0.6382, 0.848], ["O", 0.8453, 0.801, 0.8181], ["O", 0.7623, 0.2624, 0.8745], ["O", 0.5093, 0.4667, 0.88], ["O", 0.7509, 0.5064, 0.8661], ["O", 0.487, 0.3708, 0.7896], ["Sc", 0.8857, 0.894, 0.6685], ["O", 0.0107, 0.281, 0.6488], ["Sc", 0.4618, 0.4076, 0.7244], ["Sc", 0.0825, 0.4508, 0.5679], ["O", 0.0235, 0.2137, 0.8181]]}, "structure_after_r2scan": {"lattice_angstrom": [[10.9, 0.0, 0.0], [0.0, 10.9, 0.0], [0.0, 0.0, 30.824]], "sites_fractional": [["Ga", 0.0069, 0.0223, 0.438], ["Ga", 0.2395, 0.2398, 0.4562], ["Ga", 0.9984, 0.47, 0.4525], ["Ga", 0.285, 0.798, 0.4441], ["Ga", 0.5066, 0.9959, 0.4367], ["Ga", 0.7368, 0.2701, 0.4492], ["Ga", 0.4972, 0.521, 0.44], ["Ga", 0.7432, 0.7268, 0.4347], ["P", 0.1349, 0.373, 0.4045], ["P", 0.3696, 0.1298, 0.4024], ["P", 0.1269, 0.8812, 0.399], ["P", 0.3686, 0.6421, 0.3972], ["P", 0.6177, 0.382, 0.3998], ["P", 0.8631, 0.1372, 0.401], ["P", 0.6318, 0.8711, 0.3942], ["P", 0.892, 0.6129, 0.4007], ["Ga", 0.002, 0.2527, 0.3569], ["Ga", 0.2522, 0.0066, 0.3542], ["Ga", 0.0029, 0.7489, 0.3545], ["Ga", 0.2485, 0.5028, 0.356], ["Ga", 0.4977, 0.2497, 0.3558], ["Ga", 0.7531, 0.0051, 0.3538], ["Ga", 0.5009, 0.7516, 0.352], ["Ga", 0.7512, 0.4982, 0.3549], ["P", 0.125, 0.125, 0.3094], ["P", 0.375, 0.375, 0.3094], ["P", 0.125, 0.625, 0.3094], ["P", 0.375, 0.875, 0.3094], ["P", 0.625, 0.125, 0.3094], ["P", 0.875, 0.375, 0.3094], ["P", 0.625, 0.625, 0.3094], ["P", 0.875, 0.875, 0.3094], ["Ga", 0.0, 0.0, 0.2652], ["Ga", 0.25, 0.25, 0.2652], ["Ga", 0.0, 0.5, 0.2652], ["Ga", 0.25, 0.75, 0.2652], ["Ga", 0.5, 0.0, 0.2652], ["Ga", 0.75, 0.25, 0.2652], ["Ga", 0.5, 0.5, 0.2652], ["Ga", 0.75, 0.75, 0.2652], ["P", 0.125, 0.375, 0.221], ["P", 0.375, 0.125, 0.221], ["P", 0.125, 0.875, 0.221], ["P", 0.375, 0.625, 0.221], ["P", 0.625, 0.375, 0.221], ["P", 0.875, 0.125, 0.221], ["P", 0.625, 0.875, 0.221], ["P", 0.875, 0.625, 0.221], ["Ga", 0.0, 0.25, 0.1768], ["Ga", 0.25, 0.0, 0.1768], ["Ga", 0.0, 0.75, 0.1768], ["Ga", 0.25, 0.5, 0.1768], ["Ga", 0.5, 0.25, 0.1768], ["Ga", 0.75, 0.0, 0.1768], ["Ga", 0.5, 0.75, 0.1768], ["Ga", 0.75, 0.5, 0.1768], ["P", 0.125, 0.125, 0.1326], ["P", 0.375, 0.375, 0.1326], ["P", 0.125, 0.625, 0.1326], ["P", 0.375, 0.875, 0.1326], ["P", 0.625, 0.125, 0.1326], ["P", 0.875, 0.375, 0.1326], ["P", 0.625, 0.625, 0.1326], ["P", 0.875, 0.875, 0.1326], ["Ga", 0.9934, 0.0066, 0.0879], ["Ga", 0.2493, 0.2487, 0.0856], ["Ga", 0.0082, 0.4906, 0.0875], ["Ga", 0.2558, 0.7434, 0.0901], ["Ga", 0.5044, 0.9981, 0.0858], ["Ga", 0.7543, 0.2432, 0.0863], ["Ga", 0.4987, 0.5004, 0.088], ["Ga", 0.7459, 0.7525, 0.0873], ["P", 0.1239, 0.3678, 0.0368], ["P", 0.3744, 0.1184, 0.041], ["P", 0.1276, 0.872, 0.0515], ["P", 0.3742, 0.6251, 0.0421], ["P", 0.6213, 0.3676, 0.0456], ["P", 0.873, 0.1207, 0.0362], ["P", 0.6279, 0.876, 0.0377], ["P", 0.8775, 0.6167, 0.0469], ["Ga", 0.0237, 0.2146, 0.989], ["Ga", 0.2355, 0.9907, 0.0024], ["Ga", 0.9793, 0.7731, 0.0133], ["Ga", 0.2616, 0.4934, 0.9955], ["Ga", 0.4833, 0.2648, 0.9992], ["Ga", 0.7767, 0.9669, 0.9879], ["Ga", 0.5139, 0.7313, 0.9959], ["Ga", 0.7361, 0.5065, 0.0061], ["O", 0.2421, 0.3682, 0.8869], ["O", 0.8081, 0.7874, 0.4858], ["O", 0.7771, 0.3163, 0.6951], ["O", 0.9517, 0.7813, 0.5544], ["Sc", 0.1366, 0.5232, 0.8916], ["O", 0.2311, 0.7613, 0.5959], ["Sc", 0.8231, 0.9305, 0.5412], ["O", 0.719, 0.9962, 0.9333], ["O", 0.8528, 0.567, 0.7825], ["O", 0.2794, 0.6158, 0.868], ["Sc", 0.6221, 0.3727, 0.8402], ["O", 0.4285, 0.6834, 0.5379], ["O", 0.5029, 0.0977, 0.7368], ["O", 0.7543, 0.8666, 0.6074], ["Sc", 0.1253, 0.9354, 0.7128], ["Sc", 0.6073, 0.1297, 0.5223], ["Sc", 0.037, 0.4941, 0.783], ["O", 0.8021, 0.1148, 0.7491], ["Sc", 0.0264, 0.653, 0.6867], ["O", 0.8204, 0.08, 0.6645], ["O", 0.9109, 0.8694, 0.9744], ["O", 0.0502, 0.6342, 0.8384], ["Sc", 0.1479, 0.2393, 0.7707], ["O", 0.2031, 0.7479, 0.4948], ["O", 0.7176, 0.038, 0.8443], ["Sc", 0.8865, 0.1582, 0.608], ["O", 0.0771, 0.0991, 0.733], ["Sc", 0.3041, 0.7369, 0.9206], ["O", 0.1967, 0.5906, 0.9504], ["O", 0.6854, 0.5945, 0.6337], ["O", 0.4773, 0.7246, 0.9363], ["O", 0.2809, 0.1571, 0.8021], ["Sc", 0.8504, 0.3714, 0.9059], ["O", 0.4926, 0.4133, 0.591], ["O", 0.4917, 0.1777, 0.5699], ["O", 0.8754, 0.548, 0.6968], ["O", 0.9666, 0.0247, 0.5739], ["Sc", 0.8344, 0.7468, 0.7571], ["O", 0.1134, 0.6238, 0.7483], ["O", 0.343, 0.6162, 0.788], ["O", 0.2463, 0.2473, 0.518], ["Sc", 0.8016, 0.8978, 0.877], ["Sc", 0.0709, 0.8759, 0.5985], ["O", 0.5238, 0.298, 0.6828], ["O", 0.6837, 0.2906, 0.5077], ["Sc", 0.6436, 0.5978, 0.9168], ["O", 0.6758, 0.6592, 0.5515], ["O", 0.4409, 0.6629, 0.6373], ["O", 0.9674, 0.9486, 0.8834], ["O", 0.7651, 0.7191, 0.8975], ["Sc", 0.5958, 0.6727, 0.6856], ["Sc", 0.8224, 0.3663, 0.5396], ["Sc", 0.5874, 0.2762, 0.6183], ["O", 0.4351, 0.9802, 0.8115], ["O", 0.7218, 0.3221, 0.7875], ["O", 0.5913, 0.5296, 0.7253], ["O", 0.6231, 0.9313, 0.531], ["Sc", 0.999, 0.7689, 0.495], ["Sc", 0.4584, 0.1663, 0.7989], ["O", 0.184, 0.4058, 0.8044], ["O", 0.3858, 0.4682, 0.4807], ["O", 0.2364, 0.871, 0.7725], ["O", 0.4131, 0.8842, 0.4733], ["Sc", 0.8183, 0.1666, 0.8119], ["Sc", 0.2621, 0.9929, 0.8306], ["Sc", 0.0913, 0.107, 0.5298], ["Sc", 0.1649, 0.3511, 0.6756], ["Sc", 0.5421, 0.588, 0.5889], ["O", 0.1942, 0.9754, 0.5548], ["O", 0.3746, 0.3804, 0.9732], ["O", 0.9849, 0.2768, 0.5541], ["Sc", 0.3256, 0.8522, 0.5482], ["O", 0.9692, 0.82, 0.7212], ["O", 0.5042, 0.2187, 0.86], ["O", 0.6139, 0.1107, 0.4586], ["O", 0.1115, 0.1305, 0.4644], ["O", 0.5674, 0.0967, 0.6492], ["Sc", 0.094, 0.2514, 0.8735], ["O", 0.9874, 0.2629, 0.9327], ["O", 0.2506, 0.4863, 0.5712], ["O", 0.1921, 0.0973, 0.8813], ["O", 0.7693, 0.4655, 0.9504], ["O", 0.742, 0.095, 0.5673], ["O", 0.1228, 0.0857, 0.9731], ["Sc", 0.3463, 0.4719, 0.8283], ["Sc", 0.867, 0.4233, 0.6481], ["Sc", 0.3549, 0.8345, 0.6508], ["O", 0.2505, 0.8799, 0.9571], ["O", 0.6333, 0.621, 0.9837], ["O", 0.0739, 0.5297, 0.5046], ["Sc", 0.666, 0.1543, 0.7053], ["O", 0.0456, 0.9599, 0.6549], ["Sc", 0.9313, 0.1897, 0.7086], ["O", 0.2214, 0.8469, 0.87], ["O", 0.7239, 0.795, 0.706], ["O", 0.4391, 0.9029, 0.5984], ["O", 0.2039, 0.7391, 0.6771], ["Sc", 0.3855, 0.1575, 0.6787], ["O", 0.9491, 0.7446, 0.637], ["O", 0.2825, 0.2592, 0.6307], ["O", 0.0943, 0.5068, 0.6408], ["O", 0.3051, 0.5043, 0.6908], ["O", 0.8697, 0.3797, 0.4731], ["O", 0.6095, 0.6404, 0.4589], ["O", 0.0379, 0.3524, 0.7322], ["Sc", 0.3487, 0.3021, 0.5707], ["Sc", 0.2909, 0.6573, 0.729], ["Sc", 0.6064, 0.9794, 0.6], ["O", 0.8973, 0.506, 0.5806], ["Sc", 0.2613, 0.5934, 0.6289], ["O", 0.9759, 0.9573, 0.4933], ["Sc", 0.1136, 0.9678, 0.9165], ["O", 0.4434, 0.779, 0.7114], ["O", 0.9882, 0.4313, 0.8707], ["O", 0.3113, 0.9833, 0.6912], ["Sc", 0.5846, 0.7572, 0.5094], ["Sc", 0.2803, 0.5754, 0.5133], ["O", 0.2892, 0.2713, 0.7189], ["O", 0.5339, 0.2126, 0.9456], ["Sc", 0.8153, 0.6797, 0.5949], ["O", 0.7631, 0.315, 0.6037], ["Sc", 0.4122, 0.3213, 0.9099], ["Sc", 0.4118, 0.9302, 0.7484], ["Sc", 0.6363, 0.1237, 0.8962], ["Sc", 0.2022, 0.7202, 0.8199], ["Sc", 0.7544, 0.4504, 0.7408], ["Sc", 0.8575, 0.6313, 0.8476], ["O", 0.8224, 0.793, 0.8173], ["O", 0.7458, 0.2566, 0.8733], ["O", 0.4915, 0.4623, 0.8795], ["O", 0.7335, 0.5005, 0.866], ["O", 0.4646, 0.3654, 0.7899], ["Sc", 0.8597, 0.8894, 0.6678], ["O", 0.9913, 0.2764, 0.6493], ["Sc", 0.4396, 0.406, 0.7249], ["Sc", 0.0663, 0.445, 0.5668], ["O", 0.0021, 0.2105, 0.8179]]}, "definitions": "The barrier for holes is the channel's valence edge less the insulator's, and that for electrons is the insulator's conduction edge less the channel's. By our own rule, the glass's valence edge passes over one filled level for every 20 anions, which in oxides usually puts it 0.2 to 0.7 eV under the highest, and with nitrogen can put it further. Its conduction edge passes over up to as many empty levels that are spread over fewer than ten atoms.", "run_times": ["r²SCAN and HSE06 on the channel's crystal in our DFT code (8 atoms): 15 s on 16 vCPUs (AMD EPYC).", "melt, quench and vibrations of the glass with PET-MAD, 6 runs (105 atoms): 959 to 2,937 s each on 4 vCPUs (AMD EPYC, Intel Xeon).", "r²SCAN relaxation of the glass in our DFT code, 6 runs (105 atoms): 75 to 466 s each on 16 vCPUs (AMD EPYC, Intel Xeon).", "levels of the glass in our DFT code, once with HSE06 and twice with dielectric-dependent PBE0, 6 runs (105 atoms): 253 to 497 s each on 16 vCPUs (AMD EPYC).", "melt and quench of the insulator on the channel with PET-MAD, 10 runs (225 atoms): 481 to 1,650 s each on 16 vCPUs (AMD EPYC, Intel Xeon).", "r²SCAN relaxation of the stack in our DFT code, 10 runs (225 atoms): 153 to 528 s each on 16 vCPUs (Intel Xeon)."]}